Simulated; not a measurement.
{"formula": "Sr2ZnO2Br2", "space_group": "I4/mmm", "property": "relaxed structure and formation energy", "method": {"name": "r²SCAN+rVV10", "program": "dft", "known_error": "On layered crystals in our tests, it missed measured formation enthalpies by 0.08 eV per atom and volumes by 1.9% on average. Its competing phases and elements may have used any of our builds. Put on one zero, their energies agreed within 0.13 meV per atom in nine of ten, but about one magnetic run in fifty ended in another state."}, "notes": ["A learned potential took the relaxation's first steps, and DFT finished it. No distortion of lower symmetry was looked for, except any that an order of spins or orbitals brings, so the crystal may be unstable against one.", "The hull is built from a list of measured and predicted phases of these elements, in the same method. Most of those were relaxed by a learned potential and then loosely by DFT, which in a few left the potential's cell as it was.", "Our list of phases has no other structure of this formula, so none was compared.", "The gap of an oxide of Zn, Cd, In or tetravalent Sn in r²SCAN+rVV10 is often half the real one."], "structure": {"cell": {"a": 4.079, "c": 16.435}, "sites": [["Sr", "4e", 0, 0, 0.4015], ["Zn", "2a", 0, 0, 0], ["O", "4c", 0, 0.5, 0], ["Br", "4e", 0, 0, 0.1785]], "relaxed_in": "r²SCAN+rVV10", "before_relaxation": {"source": "a calculated one, made by putting other elements into a structure from the Materials Project or the Crystallography Open Database and relaxing it with the learned potential PET-OMat", "space_group": "I4/mmm", "cell": {"a": 4.115, "c": 18.216}, "sites": [["Sr", "4e", 0, 0, 0.4096], ["Zn", "2a", 0, 0, 0], ["O", "4c", 0, 0.5, 0], ["Br", "4e", 0, 0, 0.1674]]}}, "values": {"formation_energy_eV_per_atom": -2.419, "energy_above_hull_meV_per_atom": 5, "cohesive_energy_eV_per_atom": 4.45, "band_gap_eV": 2.22, "gap_is_direct": false, "least_direct_gap_eV": 3.84, "density_g_per_cm3": 5.25, "volume_Å3_per_atom": 19.53, "magnetic_order": "none", "dimensions_of_bonding": 3, "is_polar": false, "nearest_neighbours_Å": {"Zn–O": 2.04, "Sr–O": 2.6, "Zn–Br": 2.93}, "neighbours": {"Sr": "4 O at 2.60 Å, 5 Br (4 at 3.17 and 1 at 3.66 Å), 1 Sr at 3.24 Å and 4 Zn at 3.31 Å", "Zn": "4 O at 2.04 Å and 2 Br at 2.93 Å [ZnO₄Br₂ octahedron]", "O": "2 Zn at 2.04 Å (180° apart) and 4 Sr at 2.60 Å", "Br": "1 Zn at 2.93 Å and 5 Sr (4 at 3.17 and 1 at 3.66 Å)"}, "lowest_mixture_of_other_formulas": [{"formula": "Sr4OBr6", "space_group": "P6_3mc", "share_of_atoms": 0.524, "formation_energy_eV_per_atom": -2.597, "structure_is_from": "the Materials Project"}, {"formula": "SrZnO2", "space_group": "Pnma", "share_of_atoms": 0.381, "formation_energy_eV_per_atom": -2.378, "structure_is_from": "the Materials Project"}, {"formula": "ZnO", "space_group": "P6_3mc", "share_of_atoms": 0.095, "formation_energy_eV_per_atom": -1.665, "structure_is_from": "the Materials Project"}], "energy_above_that_mixture_meV_per_atom": 5}, "notes_on_the_results": {"notes": ["Through its 4 O and 5 Br, Sr shares faces with 5 Sr and 4 Zn, edges with 4 Sr, and corners with 8 Sr and 1 Zn. Through its 4 O and 2 Br, Zn shares faces with 8 Sr, and corners with 2 Sr and 4 Zn (Zn–O–Zn 180°).", "The crystal's strongest bonds, judged by their lengths, formed layers before its relaxation, and now form a three-dimensional network. A bond that joins them, Sr–Br, has shortened from 4.41 to 3.66 Å.", "The formation energy is relative to fcc Sr (ferromagnetic in r²SCAN+rVV10, unlike the real metal; the moments lower that metal by about 8 meV per Sr atom), hcp Zn, O₂ molecules and solid Br₂.", "No moments survive from a start with parallel spins.", "The band gap is indirect, from the zone-boundary point k = (0.5, 0.5, 0.5) to Γ. The least direct gap lies at the zone-boundary point k = (0.5, 0.5, 0.5). Here k is in the reciprocal axes of the conventional cell."]}, "run_times": {"relaxation_and_ground_state": ["r²SCAN+rVV10 single point (7 atoms, 64 k-points, spin-polarised): 6 s on 4 vCPUs (Intel Xeon 6975P-C).", "r²SCAN+rVV10 relaxation, 2 runs (7 atoms): 12 s (64 k-points, 7 steps) and 21 s (400 k-points, 2 steps) on 4 vCPUs (Intel Xeon).", "r²SCAN+rVV10 single point with band energies, 2 runs (7 atoms, 64 k-points): 3 s (bands at 6 k-points) and 7 s (bands at 54 k-points) on 4 vCPUs (Intel Xeon 6975P-C).", "Together these used 3.3 vCPU-minutes."]}}